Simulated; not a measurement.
{"formula": "K2NaPaTe4", "space_group": "P2/m", "property": "Bader charges", "method": {"name": "r²SCAN+rVV10, with Bader's analysis of the density", "program": "our DFT code", "known_error": "In our tests on over 100 crystals, our DFT code's and VASP's mean charges of an element differed by 0.01 e in the median, and by about 0.3 e at most, in perchlorates, where our DFT code's match a calculation with all the electrons."}, "notes": ["A Bader charge is not an oxidation state: in a salt it's usually smaller, and in an alloy it also counts how the atoms share the space.", "Our own script averages the atoms' charges, and gives any maximum of the density on a bond between two like atoms of a non-metal or metalloid to those atoms.", "The values leave out spin–orbit coupling.", "The remaining notes are on the crystal's structure and ground state.", "Few compounds of Pa have been made, so a missing competing phase is likelier than usual.", "Without spin–orbit coupling, a narrow gap in r²SCAN+rVV10 of a compound of Sb, Te, Hg or Tl can be too wide as well as too narrow.", "With spin–orbit coupling a gap in r²SCAN+rVV10 is usually too narrow, so it needn't be nearer the real one than the gap without."], "structure": {"cell": {"a": 7.843, "b": 4.575, "c": 8.37, "beta": 107.63}, "sites": [["K", "1a", 0, 0, 0], ["K", "1e", 0.5, 0.5, 0], ["Na", "1f", 0, 0.5, 0.5], ["Pa", "1g", 0.5, 0, 0.5], ["Te", "2m", 0.2618, 0, 0.7105], ["Te", "2n", 0.2784, 0.5, 0.2922]], "relaxed_in": "r²SCAN+rVV10", "starting_structure": "a calculated one from the Alexandria database"}, "values": {"mean_charges_e": {"K": 0.79, "Na": 0.85, "Pa": 1.94, "Te": -1.09}, "mean_basin_volumes_Å3": {"K": 22.7, "Na": 10.0, "Pa": 22.6, "Te": 52.1}}, "ground_state": {"method": "r²SCAN+rVV10", "program": "our DFT code", "energy_above_hull_meV_per_atom": 19, "magnetic_order": "none"}, "run_times": {"this_property": ["Our DFT code, r²SCAN+rVV10 single point with Bader charges (8 atoms, 140 k-points): 50 s on 4 vCPUs (Intel Xeon)."]}}